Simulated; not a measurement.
{"formula": "CsLiRuF6", "space_group": "P312", "property": "orbital make-up of the electronic states", "method": {"name": "r²SCAN, with Löwdin's projections of the states", "program": "our DFT code", "known_error": "In our tests on 61 crystals, our DFT code and VASP agreed within 0.05 eV on a centre and 1 point on a share nine times in ten, but another choice of orbitals often changes a share by 10 to 60% of itself, and typically moves a centre by 0.1 eV, or by 0.3 for an early metal's d and 0.7 for a metal's p."}, "notes": ["Our DFT code projects the states on free atoms' orbitals, made orthogonal by Löwdin's method, and our own script averages over energy, so counts and shares are approximate.", "A shell's centre is the mean energy of the middle 80% of its filled states, over all its element's atoms, and its marks are the means around their 10% and 90% points. Its count includes its share of the bonds, so a formally empty shell has one too.", "What a shell has below the lowest energy that is counted, as in the 2s bands of N, O and F, is left out, so its count can be short.", "Energies are from the valence-band top, and states are counted down to −12 eV, or −17 for Cs 5p. A shell may have gaps between its marks, so its centre is a mean and needn't be a level. Weight in a distant band can pull a mark far out, and the centre too.", "The shares of the highest filled and the lowest empty state are means over any states that are degenerate with them. Those within 0.3 eV can differ, since a flatter band nearby can outweigh that state.", "The rest of the states lies in shells that aren't named, such as most elements' outer s, or in no orbital, as between the atoms. Most metals' empty p shells aren't projected on, so their neighbours' counts and shares take in part of that weight.", "The empty d shell of Cs isn't projected on, so the other atoms' shares take in part of that weight.", "These states are calculated without spin–orbit coupling, which would split Cs 5p.", "The remaining notes are on the crystal's structure and ground state.", "r²SCAN can choose the wrong magnetic order, or give one to a crystal that really has none."], "caution": "The crystal's structure or ground state is in some doubt; see the notes after the results.", "values": {"filled_shells": {"Cs 5p": {"electrons_per_atom": 6.0, "centre_eV": -7.18, "lower_mark_eV": -7.6, "upper_mark_eV": -5.6}, "Ru 4d": {"electrons_per_atom": 5.6, "centre_eV": -4.06, "lower_mark_eV": -7.2, "upper_mark_eV": -0.3}, "F 2p": {"electrons_per_atom": 5.6, "centre_eV": -4.8, "lower_mark_eV": -6.8, "upper_mark_eV": -3.5}}, "shares_within_0.3_eV_of_the_valence_band_top_percent": {"Ru 4d": 72, "F 2p": 26, "the rest": 2}, "shares_within_0.3_eV_of_the_conduction_band_bottom_percent": {"Ru 4d": 75, "F 2p": 23, "the rest": 2}, "shares_of_the_highest_filled_state_percent": {"Ru 4d": 71, "F 2p": 27, "the rest": 2}, "shares_of_the_lowest_empty_state_percent": {"Ru 4d": 76, "F 2p": 22, "the rest": 3}, "other_spins_edge_below_the_valence_band_top_eV": 0.76, "other_spins_edge_above_the_conduction_band_bottom_eV": 1.77, "top_and_bottom_have_opposite_spins": false}, "structure": {"cell": {"a": 5.287, "c": 6.569}, "sites": [["Cs", "1a", 0, 0, 0], ["Li", "1d", "1/3", "2/3", 0.5], ["Ru", "1f", "2/3", "1/3", 0.5], ["F", "6l", 0.3788, 0.0152, 0.6625]], "relaxed_in": "r²SCAN", "starting_structure": "a calculated one from the Alexandria database"}, "ground_state": {"method": "r²SCAN", "program": "our DFT code", "energy_above_hull_meV_per_atom": 32, "magnetic_order": "ferromagnetic", "kind_of_order_is_decided_in_this_method": false}, "notes_on_the_results": {"notes": ["The highest energy at which Cs 5p holds most of the states is −7.27 eV, with no empty range between that and the next filled states.", "The remaining notes are on the crystal's structure and ground state.", "The magnetic order is undecided, since the lowest states are too close to rank with confidence.", "Without a U, the gap in r²SCAN of a compound with moments on an open d shell can be several times too narrow.", "The ground state leaves out spin–orbit coupling, which is strong on Ru, and can change or remove the moments, and with them the order and any gap."]}, "run_times": {"this_property": ["Our DFT code, r²SCAN single point with density of states (9 atoms, 245 k-points, 1,296-point k-mesh for the density of states, spin-polarised): 25 s on 16 vCPUs (Intel Xeon)."]}}